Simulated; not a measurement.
{"formula": "(NH4)2SrFe(CN)6", "space_group": "P2_1/c", "property": "Mössbauer parameters", "of": {"nucleus": "57Fe"}, "method": {"name": "r²SCAN+rVV10", "program": "dft", "known_error": "In our tests its isomer shifts missed 37 measured ones by 0.07 mm/s on average, and its splittings were typically a quarter off, but far more in FeSi, FeP and FeSe and where d orbitals are nearly degenerate."}, "notes": ["The parameters are for atoms at rest. Velocities are for the γ ray of 14.41 keV. The splitting has the sign of eQVzz, for the excited level's tabulated quadrupole moment Q of +160 mb (Stone, IAEA, INDC(NDS)-0833, 2021).", "The isomer shift is against α-iron, at room temperature, from the density at the nucleus by a straight line that is fitted to the measured shifts of 37 sites.", "Where the asymmetry is near 1, the signs and Vzz's axis say little.", "The remaining notes are on the crystal's structure and ground state.", "The gap in r²SCAN+rVV10 is typically 20 to 30% too narrow, by our tests."], "structure": {"cell": {"a": 7.386, "b": 7.401, "c": 13.087, "beta": 124.45}, "sites": [["Sr", "2a", 0, 0, 0], ["Fe", "2d", 0.5, 0, 0.5], ["C", "4e", 0.2775, 0.0268, 0.3326], ["C", "4e", 0.305, 0.6179, 0.0265], ["C", "4e", 0.4167, 0.2207, 0.5322], ["N", "4e", 0.1352, 0.0502, 0.2281], ["N", "4e", 0.1843, 0.6867, 0.0458], ["N", "4e", 0.238, 0.0369, 0.7499], ["N", "4e", 0.3627, 0.1423, 0.0523], ["H", "4e", 0.1174, 0.0003, 0.7627], ["H", "4e", 0.2075, 0.5255, 0.171], ["H", "4e", 0.2333, 0.1748, 0.7408], ["H", "4e", 0.389, -0.0058, 0.8254]], "relaxed_in": "r²SCAN+rVV10", "starting_structure": "a measured one from the Crystallography Open Database"}, "values": {"sites": {"Fe": {"isomer_shift_mm_per_s": -0.22, "quadrupole_splitting_mm_per_s": 0.06, "Vzz_1e21_V_per_m2": 0.32, "asymmetry": 0.95, "Vzz_axis": "at 57° to its shortest bond (to C)"}}}, "ground_state": {"method": "r²SCAN+rVV10", "program": "dft", "energy_above_hull_meV_per_atom": 107, "magnetic_order": "none"}, "notes_on_the_results": {"notes": ["By Löwdin's projections, Fe's d orbitals hold 6.82 electrons, and dxy + dx²−y² − (dxz + dyz)/2 − dz² is 0.00, with z along the axis of Vzz. These counts move charge from anions to cations, so they compare only between sites with like neighbours, and to about 0.03 electron. A positive imbalance makes Vzz more positive, but uneven p orbitals, which aren't counted, often outweigh it."]}, "run_times": {"this_property": ["r²SCAN+rVV10 single point with electric field gradients (48 atoms, 72 k-points): 20 s on 16 vCPUs (AMD EPYC).", "r²SCAN+rVV10 single point (48 atoms, 72 k-points): 33 s on 16 vCPUs (AMD EPYC).", "Together these used 14 vCPU-minutes."]}}